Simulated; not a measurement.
{"formula": "Li3CeSe3", "space_group": "R-3", "property": "magnetic ground state among collinear orders", "method": {"name": "r²SCAN", "program": "dft", "known_error": "On compounds of Ce, Yb and the actinides in our tests, it told rightly whether a magnet has a net moment or is an antiferromagnet in 29 of 41, and gave moments to 30 of 43 that have no magnetic order. Its competing phases and elements may have used any of our builds. Put on one zero, their energies agreed within 0.13 meV per atom in nine of ten, but about one magnetic run in fifty ended in another state."}, "notes": ["The moments are spins alone, and a site's is that within a sphere whose radius is about 0.4 of its atom's shortest bond.", "r²SCAN leaves the 4f electron of trivalent Ce at the Fermi level, which can make an insulator a metal. A partly filled 4f shell has several states in r²SCAN, and a calculation can end in one that is up to 0.1 eV per atom above the lowest.", "The moment on Ce is the spin alone, without the orbital moment, which opposes the spin and is usually larger."], "caution": "Some of these results are doubtful; see the notes after them.", "structure": {"cell": {"a": 7.437, "c": 20.778}, "sites": [["Li", "18f", 0.0085, 0.3102, 0.1228], ["Ce", "6c", 0, 0, 0.3337], ["Se", "18f", 0.0034, 0.3598, 0.9145]], "relaxed_in": "r²SCAN", "starting_structure": "a calculated one from the Alexandria database"}, "values": {"magnetic_order": "antiferromagnetic", "kind_of_order_is_decided_in_this_method": true, "net_moment_μB_per_formula_unit": 0.0, "site_moments_μB": {"Ce": [1.02, -1.02]}, "list_of_orders": [{"order": "spins opposed in all of the Ce–Ce pairs at 4.29 Å and none at 6.91 Å", "energy_meV_per_magnetic_atom": -0.6}, {"order": "the ground state's order (spins opposed in all of the Ce–Ce pairs at 4.29 Å and all at 6.91 Å)", "energy_meV_per_magnetic_atom": -0.6}, {"order": "spins opposed in 2/3 of the Ce–Ce pairs at 4.29 Å and none at 6.91 Å", "energy_meV_per_magnetic_atom": -0.5}, {"order": "spins opposed in 2/3 of the Ce–Ce pairs at 4.29 Å and all at 6.91 Å", "energy_meV_per_magnetic_atom": -0.4}, {"order": "parallel spins", "energy_meV_per_magnetic_atom": 0}]}, "ground_state": {"method": "r²SCAN", "program": "dft", "energy_above_hull_meV_per_atom": 7}, "notes_on_the_results": {"notes": ["By their coarse meshes of k-points, the list's energies can be several meV off.", "The lowest orders that were compared lie within 1 meV per magnetic atom of each other, so in this method the crystal would order only below about 10 K, if at all, unless other pairs of spins couple more strongly.", "Spins are opposed in all of the Ce–Ce pairs at 4.29 Å. The spins form alternating (101) layers, 2.0 to 4.1 Å apart.", "This is the lowest state found from nine collinear starts. The list's distances and energies, per Ce, are from rougher runs with fewer k-points, on the structure relaxed from parallel spins. With the full k-points, and relaxed only where that promised a gain, this state lies 0.5 meV per Ce below parallel spins. Relaxing this order promised next to no gain, so its structure is the one to which the parallel start relaxed. The list leaves out further states, from −0.3 up.", "Beside the open 4f shell of trivalent Ce, the gap in r²SCAN usually opens at the 4f levels, and one of this size was typically a third of HSE06's in our tests."]}}